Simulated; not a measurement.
{"conductor": "W2N (fcc metal with ordered N in half of its octahedral holes)", "space_group": "I4_1/amd (141)", "shape": "a free-standing (100) film", "atoms_in_the_bare_cut's_repeat": "W4N2", "nominal_thickness_nm_at_r²SCAN's_lattice": 0.21, "series": ["The (100) films of W2N (fcc metal with ordered N in half of its octahedral holes)"], "about": "The ballistic conductance counts the channels that are open along the current, with the atoms at rest. It's the most that this perfect periodic structure could pass, with ideal contacts, and isn't a resistivity: a real line conducts far less once it's longer than a mean free path, and roughness can scatter its surface's states most.", "method": "Plane-wave PAW DFT in VASP, in r²SCAN, PBEsol and RPBE, at 450 eV, with the datasets N and W_sv, about 15 Å of vacuum and no dipole correction. The structure is r²SCAN's, and in PBEsol and RPBE it's scaled evenly to that method's own bulk volume, without being relaxed again. The self-consistent run, which gives the work function, has a Gaussian smearing of 0.06 eV, and k-points that span 60 Å or more. In its fixed potential we took the bands and their slopes at 1092 k-points in r²SCAN, on a mesh that is 3 times as fine near the Fermi level. Our own script then continued each level linearly across its cell of that mesh, found the chemical potential at 300 K, and averaged the number of open channels over the electrons' energies. The bulk's values are calculated likewise, along the same direction. The nominal thickness is that of a layer that holds the conductor's atoms at the bulk's mean volume for an atom. The excess energy is at 0 K, over as much of the bulk crystal as its atoms make. 1 fΩ m² is 10⁻¹⁵ Ω m², and one quantum is 77.5 µS.", "structure_found_by": "It's a flat cut through the crystal. It keeps r²SCAN's bulk lattice along its plane, in the shortest repeat. PBEsol relaxed all its atoms, both as cut and from a shaken start with no symmetry. The shaken one ended 0.061 eV lower, and r²SCAN then relaxed that. Longer repeats and other packings weren't searched, so it needn't be the lowest form, and a real film might reconstruct or break up. r²SCAN's relaxation has 0.1 eV of smearing, and k-points that span 40 Å or more. With those it also tried a start with parallel moments and one with mixed signs. The cell is 0.913 eV lower with moments, so it was relaxed again with them, and the other methods start from those. Each method's final run also started from larger moments, whose state is taken, with no further relaxation, if it's over 3 meV lower. Another magnetic order may be lower still.", "tests": "Our sums gave free electrons' exact conductance within 1% in one, two and three dimensions, but they can miscount at a node or a small gap, usually upwards, unless the mesh there is very fine. Several metals' bulk conductances are within about 1% of those that a second code, our DFT code, gave by another method, and CoSi's and CuAl2's within 3%. A finer mesh moved most tested bulks' by at most about 1%. In seven films, of Cu, Ru, Mo, NiAl, MoP, CoSi and NbAs, a cutoff of 600 eV, 5 Å more vacuum, denser k-points or a finer mesh for the bands moved r²SCAN's conductance by at most 1.1%, its excess energy by 0.4% and its work function by 0.03 eV (0.7%). ", "lab_check": "The conductance hasn't been checked against measurements. The work functions missed our check, on 24 clean faces of ten elements, in films of 1.5 nm or more, against Derry, Kern and Worth's recommended values (as arXiv:1902.07811 quotes them). On average r²SCAN's were 0.28 eV (5.9%) off, PBEsol's 0.20 eV (4.2%) and RPBE's 0.41 eV (8.7%), mostly too low, where our mark was 5%. Their changes between faces were 38 to 43% off, against a mark of 35%, though about 89% had the right sign.", "doubts": ["Some of these results are doubtful; see the notes after them."], "results": {"r²SCAN": {"ballistic_conductance_along": {"[010]": {"in_quanta_of_2e2_over_h_per_nm_of_width": 2.03, "per_area_of_the_cross_section_per_fOhm_m2": 0.732, "the_bulk's_per_fOhm_m2": 0.879, "over_the_bulk's": 0.833, "quanta_with_the_chemical_potential_shifted_by_eV": {"-0.2": 1.9, "-0.1": 1.76, "+0.1": 1.89, "+0.2": 1.8}, "percent_in_the_up_spin": 50, "conductivity_over_the_bulk's_if_all_states_had_one_lifetime": 0.68}, "[001]": {"in_quanta_of_2e2_over_h_per_nm_of_width": 3.04, "per_area_of_the_cross_section_per_fOhm_m2": 1.1, "the_bulk's_per_fOhm_m2": 0.722, "over_the_bulk's": 1.52, "quanta_with_the_chemical_potential_shifted_by_eV": {"-0.2": 1.87, "-0.1": 2.15, "+0.1": 3.25, "+0.2": 2.74}, "percent_in_the_up_spin": 50, "conductivity_over_the_bulk's_if_all_states_had_one_lifetime": 1.49}}, "density_of_states_at_the_chemical_potential_per_eV_and_atom_of_the_conductor": 0.759, "the_bulk's_density_of_states": 0.504, "work_function_eV": 4.55, "excess_energy_eV_per_atom": 1.827, "excess_energy_per_nominal_surface_J_m2": 2.6, "moments_in_the_atoms'_spheres_muB": {"least": -1.55, "most": 1.55, "sum": 0.0}}, "PBEsol": {"lengths_scaled_by": 0.9955, "ballistic_conductance_along": {"[010]": {"in_quanta_of_2e2_over_h_per_nm_of_width": 2.65, "per_area_of_the_cross_section_per_fOhm_m2": 0.961, "the_bulk's_per_fOhm_m2": 0.917, "over_the_bulk's": 1.05, "quanta_with_the_chemical_potential_shifted_by_eV": {"-0.2": 2.39, "-0.1": 2.19, "+0.1": 2.54, "+0.2": 2.01}, "percent_in_the_up_spin": 50, "conductivity_over_the_bulk's_if_all_states_had_one_lifetime": 0.696}, "[001]": {"in_quanta_of_2e2_over_h_per_nm_of_width": 2.71, "per_area_of_the_cross_section_per_fOhm_m2": 0.98, "the_bulk's_per_fOhm_m2": 0.744, "over_the_bulk's": 1.32, "quanta_with_the_chemical_potential_shifted_by_eV": {"-0.2": 1.64, "-0.1": 1.8, "+0.1": 2.56, "+0.2": 2.26}, "percent_in_the_up_spin": 50, "conductivity_over_the_bulk's_if_all_states_had_one_lifetime": 1.08}}, "density_of_states_at_the_chemical_potential_per_eV_and_atom_of_the_conductor": 1.2, "the_bulk's_density_of_states": 0.529, "work_function_eV": 4.79, "excess_energy_eV_per_atom": 2.038, "excess_energy_per_nominal_surface_J_m2": 2.93, "moments_in_the_atoms'_spheres_muB": {"least": -1.12, "most": 1.12, "sum": 0.0}}, "RPBE": {"lengths_scaled_by": 1.0084, "ballistic_conductance_along": {"[010]": {"in_quanta_of_2e2_over_h_per_nm_of_width": 2.22, "per_area_of_the_cross_section_per_fOhm_m2": 0.793, "the_bulk's_per_fOhm_m2": 0.883, "over_the_bulk's": 0.898, "quanta_with_the_chemical_potential_shifted_by_eV": {"-0.2": 2.11, "-0.1": 1.98, "+0.1": 2.22, "+0.2": 1.87}, "percent_in_the_up_spin": 50, "conductivity_over_the_bulk's_if_all_states_had_one_lifetime": 0.679}, "[001]": {"in_quanta_of_2e2_over_h_per_nm_of_width": 2.96, "per_area_of_the_cross_section_per_fOhm_m2": 1.06, "the_bulk's_per_fOhm_m2": 0.722, "over_the_bulk's": 1.47, "quanta_with_the_chemical_potential_shifted_by_eV": {"-0.2": 1.77, "-0.1": 2.12, "+0.1": 3.02, "+0.2": 2.29}, "percent_in_the_up_spin": 50, "conductivity_over_the_bulk's_if_all_states_had_one_lifetime": 1.35}}, "density_of_states_at_the_chemical_potential_per_eV_and_atom_of_the_conductor": 0.945, "the_bulk's_density_of_states": 0.553, "work_function_eV": 4.47, "excess_energy_eV_per_atom": 1.635, "excess_energy_per_nominal_surface_J_m2": 2.29, "moments_in_the_atoms'_spheres_muB": {"least": -1.38, "most": 1.38, "sum": 0.0}}, "PBEsol+SOC": {"no_result": "It's magnetic in PBEsol, and we added spin–orbit coupling only where there are no moments."}}, "agreement_on_the_conductance_per_area": {"[010]": {"range_across_methods_as_percent_of_their_mean": 28, "it_is": "above the bulk's in some methods, and below it in others"}, "[001]": {"range_across_methods_as_percent_of_their_mean": 11, "it_is": "above the bulk's in every method"}}, "inside_the_film": {"about": "In r²SCAN. The shares of the conductance along [010] weigh each state by its projections on the atoms' spheres, which favour d orbitals.", "layers": 1, "percent_of_the_conductance_by_layer_from_the_top": [["W4N2", 100.0]]}, "structure_in_r²SCAN": {"repeat_A": [[4.2964, 0.0, 0.0], [0.0, 7.8595, 0.0]], "currents'_directions": {"[010]": [1.0, 0.0, 0.0], "[001]": [0.0, 1.0, 0.0]}, "atoms_A": [["N", 2.15, 9.978, 7.492], ["N", 0.008, 7.713, 7.436], ["W", 0.003, 5.665, 7.247], ["W", 2.156, 7.904, 7.478], ["W", 2.155, 4.166, 7.681], ["W", 0.003, 1.927, 7.45]], "their_moments_muB": [0.01, -0.01, -1.34, 1.56, 1.34, -1.56]}, "notes_on_the_results": {"doubts": ["It has moments in r²SCAN, unlike the bulk in these runs. r²SCAN tends to overestimate a metal's moments, so they may be too large or spurious."]}, "run_times": ["r²SCAN relaxation of a bulk crystal, in VASP, 2 runs (6 atoms): 112 to 322 s each on 16 vCPUs (AMD EPYC).", "r²SCAN bands of a bulk crystal, in VASP (6 atoms): 611 s on 32 vCPUs (AMD EPYC).", "PBEsol relaxation of a bulk crystal, in VASP, 2 runs (6 atoms): 56 to 221 s each on 16 vCPUs (AMD EPYC).", "PBEsol bands of a bulk crystal, in VASP (6 atoms): 318 s on 32 vCPUs (AMD EPYC).", "RPBE relaxation of a bulk crystal, in VASP, 2 runs (6 atoms): 102 to 159 s each on 16 vCPUs (AMD EPYC).", "RPBE bands of a bulk crystal, in VASP (6 atoms): 230 s on 32 vCPUs (AMD EPYC).", "PBEsol bands with spin–orbit coupling of a bulk crystal, in VASP (6 atoms): 969 s on 32 vCPUs (AMD EPYC).", "PBEsol relaxation of a film, in VASP, 2 runs (6 atoms): 142 to 431 s each on 16 vCPUs (AMD EPYC, Intel Xeon).", "r²SCAN relaxation of a film, in VASP, 2 runs (6 atoms): 487 to 693 s each on 16 vCPUs (Intel Xeon).", "r²SCAN single point of a film, in VASP, 3 runs (6 atoms): 489 to 566 s each on 16 vCPUs (AMD EPYC).", "r²SCAN relaxation of a film, in VASP, which ended unfinished (6 atoms): 1,413 s on 16 vCPUs (AMD EPYC).", "r²SCAN bands of a film, in VASP (6 atoms): 10,010 s on 16 vCPUs (AMD EPYC).", "r²SCAN single point of a bulk crystal, in VASP (6 atoms): 335 s on 16 vCPUs (AMD EPYC).", "PBEsol bands of a film, in VASP (6 atoms): 4,500 s on 16 vCPUs (AMD EPYC).", "PBEsol single point of a film, in VASP (6 atoms): 308 s on 16 vCPUs (AMD EPYC).", "PBEsol single point of a bulk crystal, in VASP (6 atoms): 143 s on 16 vCPUs (AMD EPYC).", "RPBE bands of a film, in VASP (6 atoms): 5,917 s on 16 vCPUs (AMD EPYC).", "RPBE single point of a film, in VASP (6 atoms): 362 s on 16 vCPUs (Intel Xeon).", "RPBE single point of a bulk crystal, in VASP (6 atoms): 239 s on 16 vCPUs (AMD EPYC)."]}